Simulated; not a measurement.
{"formula": "C9H27Ge4", "space_group": "R-3", "property": "band gap", "method": {"name": "HSE06, without phonons or spin–orbit coupling, but for the values that name the coupling", "program": "dft", "known_error": "In our tests on crystals of molecules or rare-gas atoms, HSE06's gap was 2 to 4.6 eV narrower than our G₀W₀'s and 3.8 narrower than one measured band gap, though 0.3 above one edge of absorption."}, "notes": ["HSE06's band edges were sought on its k-mesh, at points where the ground state's bands lie at or near their edges, and where its own levels pointed to a narrower gap. So a place that symmetry doesn't fix is usually taken from those bands, and is only rough.", "Coordinates of k are in the reciprocal axes of the conventional cell."], "values": {"band_gap_eV": 5.13, "gap_type": "indirect, but nearly direct", "valence_top_at": "zone-boundary point k = (0.5, 0.5, 0)", "conduction_bottom_at": "near k = (0, 0, 0.3)", "least_direct_gap_eV": 5.16, "least_direct_gap_at": "near k = (0, 0, 0.3)", "band_gap_with_spin_orbit_eV": 5.1}, "structure": {"cell": {"a": 15.719, "c": 11.017}, "sites": [["Ge", "6c", 0, 0, 0.1108], ["Ge", "18f", 0.0722, 0.1643, 0.1971], ["C", "18f", 0.0214, 0.7883, 0.7812], ["C", "18f", 0.0402, 0.8768, 0.3594], ["C", "18f", 0.0723, 0.5864, 0.7646], ["H", "18f", 0.0065, 0.7307, 0.8471], ["H", "18f", 0.0038, 0.7678, 0.0754], ["H", "18f", 0.0128, 0.7577, 0.6899], ["H", "18f", 0.0029, 0.5569, 0.8139], ["H", "18f", 0.0391, 0.1722, 0.641], ["H", "18f", 0.0581, 0.9378, 0.4211], ["H", "18f", 0.0589, 0.5452, 0.6804], ["H", "18f", 0.0747, 0.8359, 0.3937], ["H", "18f", 0.0974, 0.8466, 0.7922]], "relaxed_in": "r²SCAN+rVV10", "starting_structure": "a measured one from the Crystallography Open Database"}, "ground_state": {"method": "r²SCAN+rVV10", "program": "dft", "energy_above_hull_meV_per_atom": 75, "band_gap_eV": 4.44, "magnetic_order": "none"}, "notes_on_the_results": {"notes": ["The gap with spin–orbit coupling is HSE06's, less the 0.03 eV that the coupling takes from the gap in r²SCAN on this structure."]}, "run_times": {"this_property": ["HSE06 single point with band energies (80 atoms, 2×2×2 k-mesh, bands at 1 k-point): 31 s on 16 vCPUs (Intel Xeon).", "r²SCAN single point, 2 runs (80 atoms): 7 s (3×3×3 k-mesh) and 10 s (4×4×4 k-mesh) on 16 vCPUs.", "r²SCAN single point with band energies, 2 runs (80 atoms, 3×3×3 k-mesh): 15 s (bands at 27 k-points) and 24 s (bands at 36 k-points) on 16 vCPUs (Intel Xeon).", "r²SCAN+SOC single point with band energies (80 atoms, 3×3×3 k-mesh, with a search for the band edges over many further k-points): 27 s on 16 vCPUs (Intel Xeon).", "Together these used 30 vCPU-minutes.", "Of these, the runs added for a study of the band edges with spin–orbit coupling (methods run: r²SCAN, r²SCAN+SOC) used 22 vCPU-minutes.", "A calculation may also rest on runs that weren't added for it."]}}